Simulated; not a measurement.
{"formula": "SrGa4S7", "space_group": "Pmn2_1", "property": "spin–orbit splittings at the band edges", "method": {"name": "r²SCAN with spin–orbit coupling", "program": "dft", "known_error": "In our tests on 11 semiconductors with no atom heavier than tellurium, r²SCAN's split-off energies were typically 5% under the measured ones (in Carrier and Wei, arXiv:cond-mat/0403409), while its gaps are usually too narrow, and its spin splittings have had only one test against measurement (Sakano et al., arXiv:1205.3005)."}, "notes": ["The bands, and so the gap, were made self-consistent with spin–orbit coupling, with no atom moved.", "Coordinates of k are in the reciprocal axes of the conventional cell.", "The remaining notes are on the crystal's structure and ground state.", "The gap in r²SCAN is typically 20 to 30% too narrow, by our tests."], "structure": {"cell": {"a": 14.914, "b": 6.259, "c": 5.973}, "sites": [["Sr", "2a", 0, 0.1143, 0], ["Ga", "4b", 0.1202, 0.6623, 0.3184], ["Ga", "4b", 0.2485, 0.179, 0.3318], ["S", "2a", 0, 0.8493, 0.4411], ["S", "4b", 0.1141, 0.3153, 0.4182], ["S", "4b", 0.1168, 0.7036, 0.9401], ["S", "4b", 0.2484, 0.1774, 0.941]], "relaxed_in": "r²SCAN", "starting_structure": "a calculated one from the Alexandria database"}, "values": {"r²SCAN_gap_without_the_coupling_eV": 3.15, "r²SCAN_gap_with_the_coupling_eV": 3.14, "valence_top_at": "near k = (0.25, 0, 0)", "conduction_bottom_at": "Γ", "valence_spin_splitting_meV": 0, "conduction_spin_splitting_meV": 0, "conduction_spin_splitting_coefficient_α_eV_Å": "under 0.05"}, "ground_state": {"method": "r²SCAN", "program": "dft", "energy_above_hull_meV_per_atom": 37, "magnetic_order": "none"}, "notes_on_the_results": {"notes": ["Without the coupling, neither edge is a threefold level that lies clear of the other bands, so no split-off energy is given.", "Spins at the valence edge: the band's two branches lie within 1 meV of each other. The edge lies 0.105 Å⁻¹ from Γ, where time reversal makes them meet, and 6.7 meV higher than the band there. That is more than the splitting, so the edge has been moved by something else, and no linear coefficient describes it.", "Spins at the conduction edge: the band's two branches lie within 1 meV of each other. Near Γ they have no splitting that is linear in k, or one with a coefficient under 0.05 eV Å."]}, "run_times": {"this_property": ["r²SCAN+SOC single point with band energies (24 atoms, 18 k-points, with a search for the band edges over many further k-points): 2.6 min on 16 vCPUs (AMD EPYC)."]}}